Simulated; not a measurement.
{"formula": "La5AlSi2O13", "space_group": "Pm", "property": "effective masses", "method": {"name": "r²SCAN without spin–orbit coupling or phonons, as the bare bands' conductivity masses, averaged over each edge's carriers at 300 K", "program": "The DFT code and BoltzTraP2 26.3.1"}, "notes": ["A carrier's mass is the harmonic mean over directions.", "The distance to the next band is the least at one k-point, among the states within 0.1 eV of the edge.", "A density-of-states mass gives the effective density of states at 300 K, and can lie under the conductivity mass where a band isn't parabolic.", "Coordinates of k are in the reciprocal axes of the conventional cell.", "The remaining notes are on the crystal's structure and ground state.", "The gap in r²SCAN is typically 20 to 30% too narrow, by our tests."], "caution": "Some of these results are doubtful; see the notes after them.", "values": {"electron_mass_mₑ": 24, "electron_masses_by_direction_mₑ": {"at 20° from a": 20, "along b": 26, "at 20° from the normal to the ab plane": 27}, "electron_density_of_states_mass_mₑ": 6.6, "effective_density_of_conduction_states_at_300_K_per_cm3": 4.3e+20, "conduction_bottom_at": "Γ", "distance_to_the_next_conduction_band_eV": 0.01, "hole_mass_mₑ": 2.4, "hole_masses_by_direction_mₑ": {"along b": 0.85, "at 3° from the normal to the ab plane": 17, "at 3° from a": 28}, "hole_density_of_states_mass_mₑ": 3.7, "effective_density_of_valence_states_at_300_K_per_cm3": 1.8e+20, "valence_top_at": "Γ", "distance_to_the_next_valence_band_eV": 0.26}, "structure": {"cell": {"a": 9.731, "b": 7.252, "c": 9.736, "beta": 119.79}, "sites": [["La", "1a", 0, 0, 0], ["La", "1a", 0.221, 0, 0.7402], ["La", "1a", 0.4698, 0, 0.2211], ["La", "1b", 0.2381, 0.5, 0.2255], ["La", "1b", 0.4672, 0.5, 0.9768], ["La", "1b", 0.9857, 0.5, 0.7528], ["La", "2c", 0.5605, 0.2499, 0.6454], ["La", "2c", 0.8962, 0.2502, 0.3092], ["Al", "1a", 0.2613, 0, 0.3895], ["Al", "1b", 0.8563, 0.5, 0.0104], ["Si", "1a", 0.6001, 0, 0.9514], ["Si", "1a", 0.8317, 0, 0.6138], ["Si", "1b", 0.1978, 0.5, 0.5828], ["Si", "1b", 0.6351, 0.5, 0.3553], ["O", "1a", 0.0567, 0, 0.3068], ["O", "1a", 0.2328, 0, 0.9842], ["O", "1a", 0.3666, 0, 0.5965], ["O", "1a", 0.6383, 0, 0.5182], ["O", "1a", 0.6994, 0, 0.8567], ["O", "1a", 0.7144, 0, 0.1423], ["O", "1a", 0.9029, 0, 0.4945], ["O", "1b", 0.1027, 0.5, 0.3897], ["O", "1b", 0.2311, 0.5, 0.9809], ["O", "1b", 0.3886, 0.5, 0.6558], ["O", "1b", 0.5594, 0.5, 0.4706], ["O", "1b", 0.7348, 0.5, 0.8056], ["O", "1b", 0.7562, 0.5, 0.1178], ["O", "1b", 0.8286, 0.5, 0.4548], ["O", "2c", 0.14, 0.3188, 0.6399], ["O", "2c", 0.3338, 0.1918, 0.3348], ["O", "2c", 0.4861, 0.1822, 0.8952], ["O", "2c", 0.5788, 0.3183, 0.2406], ["O", "2c", 0.8886, 0.1808, 0.7287], ["O", "2c", 0.9826, 0.3081, 0.0815]], "relaxed_in": "r²SCAN", "starting_structure": "a calculated one from the Materials Project"}, "ground_state": {"method": "r²SCAN", "program": "dft", "energy_above_hull_meV_per_atom": 5, "magnetic_order": "none"}, "notes_on_the_results": {"notes": ["HSE06 puts the conduction bottom at zone-boundary point k = (0.5, 0, −0.5), so the electrons' masses may differ from these."], "on_the_method": {"known_error": "We have no test on bands as narrow as its electrons', whose masses depend strongly on the functional, and whose real carriers often hop as small polarons, while in our tests the holes' masses of nine semiconductors were 13% off HSE06's."}}, "run_times": {"this_property": ["r²SCAN single point with band energies, 5 runs (42 atoms, 16 k-points): from 28 s (bands at 32 k-points) to 3.5 min (bands at 320 k-points) on 16 vCPUs (AMD EPYC), summing to 11 min.", "BoltzTraP2, band interpolation and Boltzmann transport (42 atoms, 32 bands, 416 irreducible k-points): 9 s on 4 vCPUs (AMD EPYC).", "Together these used 2.9 vCPU-hours."]}}